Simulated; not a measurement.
{"formula": "BaBiBO4", "space_group": "P2_1/m", "property": "orbital make-up of the electronic states", "method": {"name": "r²SCAN, with Löwdin's projections of the states", "program": "our DFT code", "known_error": "In our tests on 61 crystals, our DFT code and VASP agreed within 0.05 eV on a centre and 1 point on a share nine times in ten, but another choice of orbitals often changes a share by 10 to 60% of itself, and typically moves a centre by 0.1 eV, or by 0.3 for an early metal's d and 0.7 for a metal's p."}, "notes": ["Our DFT code projects the states on free atoms' orbitals, made orthogonal by Löwdin's method, and our own script averages over energy, so counts and shares are approximate.", "A shell's centre is the mean energy of the middle 80% of its filled states, over all its element's atoms, and its marks are the means around their 10% and 90% points. Its count includes its share of the bonds, so a formally empty shell has one too.", "What a shell has below the lowest energy that is counted, as in the 2s bands of N, O and F, is left out, so its count can be short.", "Energies are from the valence-band top, and states are counted down to −12 eV, or −17 for Ba 5p and Bi 6s. A shell may have gaps between its marks, so its centre is a mean and needn't be a level. Weight in a distant band can pull a mark far out, and the centre too.", "The shares of the highest filled and the lowest empty state are means over any states that are degenerate with them. Those within 0.3 eV can differ, since a flatter band nearby can outweigh that state.", "The rest of the states lies in shells that aren't named, such as most elements' outer s, or in no orbital, as between the atoms. Most metals' empty p shells aren't projected on, so their neighbours' counts and shares take in part of that weight.", "The empty d shell of Ba is projected on for the shares, and not for the counts.", "The d shell of Ba is wide enough to take in part of the neighbours' states, so its weight in the filled states can be too high.", "These states are calculated without spin–orbit coupling, which would split Ba 5p and Bi 6p.", "The remaining notes are on the crystal's structure and ground state.", "With spin–orbit coupling a gap in r²SCAN is usually too narrow, so it needn't be nearer the real one than the gap without."], "caution": "The crystal's structure or ground state is in some doubt; see the notes after the results.", "values": {"filled_shells": {"Ba 5p": {"electrons_per_atom": 5.9, "centre_eV": -11.05, "lower_mark_eV": -11.3, "upper_mark_eV": -9.8}, "Bi 6s": {"electrons_per_atom": 1.7, "centre_eV": -8.46, "lower_mark_eV": -9.9, "upper_mark_eV": -1.3}, "Bi 6p": {"electrons_per_atom": 1.5, "centre_eV": -3.44, "lower_mark_eV": -5.7, "upper_mark_eV": -1.4}, "B 2p": {"electrons_per_atom": 0.9, "centre_eV": -4.71, "lower_mark_eV": -6.1, "upper_mark_eV": -3.5}, "O 2p": {"electrons_per_atom": 5.1, "centre_eV": -2.59, "lower_mark_eV": -5.9, "upper_mark_eV": -0.7}}, "shares_within_0.3_eV_of_the_valence_band_top_percent": {"O 2p": 82, "Bi 6s": 10, "Bi 6p": 4, "Ba 5d": 2, "the rest": 2}, "shares_within_0.3_eV_of_the_conduction_band_bottom_percent": {"Bi 6p": 59, "O 2p": 17, "Ba 5d": 10, "Bi 6s": 1, "B 2p": 1, "the rest": 12}, "shares_of_the_highest_filled_state_percent": {"O 2p": 82, "Bi 6s": 10, "Bi 6p": 3, "Ba 5d": 2, "the rest": 2}, "shares_of_the_lowest_empty_state_percent": {"Bi 6p": 55, "O 2p": 16, "Ba 5d": 15, "Bi 6s": 1, "B 2p": 1, "the rest": 13}}, "structure": {"cell": {"a": 5.831, "b": 5.291, "c": 7.359, "beta": 112.97}, "sites": [["Ba", "2e", 0.2058, 0.25, 0.4595], ["Bi", "2e", 0.2712, 0.25, 1.0064], ["B", "2e", 0.7541, 0.25, 0.7962], ["O", "2e", 0.9109, 0.25, 0.0194], ["O", "2e", 0.921, 0.25, 0.6873], ["O", "4f", 0.4053, 0.522, 0.2509]], "relaxed_in": "r²SCAN", "starting_structure": "a calculated one from the Alexandria database"}, "ground_state": {"method": "r²SCAN", "program": "our DFT code", "energy_above_hull_meV_per_atom": 79, "magnetic_order": "none"}, "notes_on_the_results": {"notes": ["The highest energy at which Ba 5p holds most of the states is −10.70 eV, and the next band begins 0.75 eV above that.", "The remaining notes are on the crystal's structure and ground state.", "The crystal lies 79 meV per atom above another structure of this formula, one from the Materials Project in space group Pnma.", "Without spin–orbit coupling, a wide gap in r²SCAN of an oxide of Bi is typically within about 10% of the measured edge of absorption."]}, "run_times": {"this_property": ["Our DFT code, r²SCAN single point with density of states, 2 runs (14 atoms, 100 k-points, 968-point k-mesh for the density of states): 36 to 40 s each on 16 vCPUs (Intel Xeon).", "Of these, the runs added for the analysis of the shells (methods run: r²SCAN) used 9.6 vCPU-minutes.", "Of these, the runs added for the analysis of the band edges (methods run: r²SCAN) used 11 vCPU-minutes.", "A calculation may also rest on runs that weren't added for it."]}}